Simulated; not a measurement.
{"formula": "RbTi2(PO4)3", "space_group": "R-3c", "property": "the elastic constants, and the bulk, shear and Young's moduli", "method": {"name": "small strains, starting from the crystal as relaxed in AM05", "program": "VASP 6.6.1", "run_in": "AM05", "as_run": ["VASP strained the relaxed crystal, in AM05."], "in_general": "The cell is strained slightly along each independent direction, its atoms are relaxed, and the elastic constants are read from the stresses, in the ground state's own method and magnetic order. The moduli are Hill's means for a dense polycrystal at 0 K. They say how a perfect crystal gives at first, and nothing of when it yields or breaks. Our DFT code, VASP or ABINIT gives the forces and stresses, and our own scripts fit the constants to them. Outside our DFT code they also relax the atoms, and they correct VASP's stress for its cutoff."}, "notes": ["VASP strained the relaxed crystal, in AM05."], "structure": {"cell": {"a": 8.386, "c": 23.599}, "sites": [["Rb", "6b", 0, 0, 0], ["Ti", "12c", 0, 0, 0.1506], ["P", "18e", 0.2796, 0, 0.25], ["O", "36f", 0.0313, 0.2004, 0.8987], ["O", "36f", 0.0618, 0.2101, 0.1988]], "relaxed_in": "AM05", "starting_structure": "a measured one from the Crystallography Open Database"}, "values": {"bulk_modulus_in_GPa": 119, "shear_modulus_in_GPa": 59, "Young's_modulus_in_GPa": 152}, "notes_on_the_results": {"notes": ["Elastic constants in GPa (atoms relaxed under strains of about 1%, x along a and y in the plane of a and b): C₁₁ = 170, C₁₂ = 68.4, C₁₃ = 100, C₃₃ = 222, C₄₄ = 79.9, C₁₄ = −10.4.", "A polycrystal, by Hill's mean: bulk modulus 119 GPa, shear modulus 59.0 GPa, Young's modulus 152 GPa, Poisson's ratio 0.29."]}, "run_times": {"this_calculation": ["The learned potential PET-OMat, finite-difference Hessian to precondition DFT's relaxation, 5 runs (36 atoms): 9 to 13 s each on 4 vCPUs (AMD EPYC), summing to 60 s.", "VASP, AM05 relaxation in a fixed cell for the elastic constants, 5 runs (36 atoms, 50 k-points): from 4.4 min (2 steps) to 30 min (5 steps) on 32 vCPUs, summing to 83 min.", "Together these used 44 vCPU-hours."]}}